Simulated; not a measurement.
{"material": "K(110) on BaO(001) (rock salt structure)", "family": "metal films on oxides and halides", "design": {"metal": "K(110)", "substrate": "BaO(001)"}, "interface": "K(110) on BaO(001) (rock salt structure)", "metal_structure": "bcc", "model": "A clean film on a clean face, at 0 K. It is strained to a common cell with at least six of its atoms to a layer, and never to a smaller one or a multiple of that, even where the two lattices match, so it usually meets the face at many different sites. The work of adhesion is the work to part them, or twice the metal's surface energy if that is less. The contact angle follows from it by the Young–Dupré equation.", "method": "r²SCAN+rVV10 with PAW at 450 eV, in the DFT code. The learned potential PET-MAD searched for the face's reconstruction and the film's placing, and DFT relaxed the lowest that it found, with the ceramic's lower half held and the film's outer layers rigid. There is no dipole correction. Each material's crystal and surface energy, and an insulator's band edges, were calculated once beforehand, and aren't among this design's timed runs.", "check_against_measurements": {"summary": "The work of adhesion was compared with published wetting, mostly read at second hand (Harding 1970, Ogino 1973, Li 1992, Gladkikh 2015, and others). Nearly all is of liquid drops, whose works were divided by 0.78, the median ratio of the liquids' measured tensions to the calculated surface energies. On 46 pairs, changes were 0.73 J/m² off, against 0.84 for predicting none, but changes of substrate alone were no better than predicting none, and Fe, Co and Ni on silica came out about 1 J/m² too low. So the least change is supported only for a change of metal. A single contact angle, fitted to all pairs, does better, at 0.60. Pairs that reacted in the laboratory were left out, though some are allowed here, such as Ti on MgO. The angle was not scored, and the height and the barrier are unchecked. Three pairs that were found later, on Y₂O₃ and BaTiO₃, were missed by 0.4 to 0.6 J/m², and leave those figures nearly as they are. Only 16 of the listed crystals were compared, so the rest are unchecked, as are films of Sb, Bi and compounds.", "properties": {"work of adhesion": {"bar": "missed, with an error in a change of 0.73 J/m² where at most 0.45 was allowed, and 73% of signs right where 80% were needed", "least_change_taken_as_resolved": "0.8 J/m²"}}, "failed": {"a work of adhesion's change between two substrates": "an error in a change of 0.68 J/m², against a bar of 0.45 and 0.60 for predicting no change"}}, "warnings": ["A barrier below about 1 eV may be no barrier at all, since r²SCAN's Fermi level stops near its own conduction edge, which lies up to 0.8 eV below HSE06's."], "caution": "Some of these results are doubtful; see the notes after them.", "work_of_adhesion_J_per_m2": 0.21, "work_to_part_J_per_m2": 0.21, "work_to_part_before_sides_relax_J_per_m2": 0.32, "work_to_part_by_PET_MAD_J_per_m2": 0.11, "given_back_as_sides_relax_J_per_m2": {"film": 0.07, "ceramic": 0.03}, "contact_angle_degrees": 55, "metal_surface_energy_J_per_m2": 0.13, "ceramic_surface_energy_mean_of_both_faces_J_per_m2": 0.56, "first_layer_above_highest_ceramic_atom_angstrom": 2.91, "first_layer_to_nearest_ceramic_atom": {"K–Ba": {"least_angstrom": 3.71, "mean_angstrom": 3.93, "film_atoms": 6, "film_atoms_near_the_least": 5, "near_means_within_angstrom": 0.35}, "K–O": {"least_angstrom": 2.89, "mean_angstrom": 2.99, "film_atoms": 6, "film_atoms_near_the_least": 6, "near_means_within_angstrom": 0.35}}, "in_the_top_angstrom_of_a_cell_of_the_bare_face": "1 Ba and 1 O", "area_angstrom2": 121.8, "film_principal_strains": [0.0408, -0.0187], "angle_as_laid_between_film_shortest_in_plane_bond_and_face_shortest_repeat_degrees": 8.1, "k_mesh": [5, 1, 1], "electron_barrier_with_HSE06_edges_eV": 0.34, "ceramic_HSE06_gap_on_its_mesh_eV": 3.27, "barrier_range_over_the_middle_atoms_eV": 0.79, "barrier_definition": "The bulk's HSE06 conduction edge, lined up on the electrostatic potential at the slab's middle atoms, less the slab's r²SCAN+rVV10 Fermi level. The range is the span of those atoms' line-ups. That span is between single sites of a thin, relaxed slab, and isn't the mean's error. In 173 test designs the innermost atoms alone moved the mean by at most about 0.25 eV.", "bulk_HSE06_and_r2SCAN_edges_seconds_on_16_CPUs": 16, "structure_relaxed_by_PET_MAD": {"cell_angstrom": [[3.902, 3.902, 0.0], [-15.607, 15.607, 0.0], [0.0, 0.0, 30.592]], "elements": ["Ba", "Ba", "Ba", "Ba", "Ba", "Ba", "Ba", "Ba", "O", "O", "O", "O", "O", "O", "O", "O", "Ba", "Ba", "Ba", "Ba", "Ba", "Ba", "Ba", "Ba", "O", "O", "O", "O", "O", "O", "O", "O", "Ba", "Ba", "Ba", "Ba", "Ba", "Ba", "Ba", "Ba", "O", "O", "O", "O", "O", "O", "O", "O", "K", "K", "K", "K", "K", "K", "K", "K", "K", "K", "K", "K", "K", "K", "K", "K", "K", "K", "K", "K", "K", "K", "K", "K"], "positions_angstrom": [[-9.756, 13.652, 5.5], [-9.756, 17.553, 5.5], [-5.854, 9.75, 5.5], [-5.854, 13.652, 5.5], [-1.952, 5.848, 5.5], [-1.952, 9.75, 5.5], [-13.657, 17.553, 5.5], [1.949, 5.848, 5.5], [-11.732, 15.59, 5.596], [3.875, 3.886, 5.596], [-7.83, 11.689, 5.596], [-7.83, 15.59, 5.596], [-3.928, 7.787, 5.596], [-3.928, 11.689, 5.596], [-0.027, 3.886, 5.596], [-0.027, 7.787, 5.596], [-11.705, 11.705, 8.231], [-11.705, 15.606, 8.231], [-7.803, 7.803, 8.231], [-7.803, 11.705, 8.231], [-3.902, 3.902, 8.231], [-3.902, 7.803, 8.231], [0.0, 0.0, 8.231], [-0.0, 3.902, 8.231], [-9.754, 13.656, 8.231], [-13.656, 13.656, 8.231], [-5.852, 9.754, 8.231], [-9.754, 9.754, 8.231], [-1.951, 5.852, 8.231], [-5.852, 5.852, 8.231], [1.951, 1.951, 8.231], [-1.951, 1.951, 8.231], [-9.723, 13.622, 10.906], [-9.697, 17.5, 10.944], [-5.882, 9.781, 10.902], [-5.853, 13.651, 10.996], [-1.969, 5.872, 10.959], [-2.003, 9.808, 10.942], [1.975, 1.928, 10.96], [1.954, 5.851, 10.959], [-11.667, 15.568, 11.075], [-15.601, 15.604, 11.042], [-7.801, 11.716, 11.104], [-11.698, 11.698, 10.85], [-3.953, 7.856, 11.073], [-7.823, 7.826, 10.851], [-0.007, 3.912, 11.042], [-3.923, 3.928, 11.043], [-4.075, 4.09, 13.977], [0.006, 3.912, 14.021], [-7.804, 11.69, 13.946], [-4.34, 8.258, 13.903], [-15.426, 15.436, 13.979], [-11.263, 15.163, 13.903], [-2.554, 6.524, 17.622], [-1.914, 1.978, 17.646], [-7.758, 11.756, 18.082], [-7.249, 7.289, 17.179], [-12.977, 16.955, 17.63], [-12.22, 12.262, 17.188], [-4.49, 4.594, 21.343], [0.061, 3.944, 21.343], [-9.693, 9.796, 21.343], [-5.141, 9.146, 21.343], [-14.895, 14.998, 21.343], [-10.343, 14.348, 21.343], [-2.54, 6.545, 25.092], [-1.889, 1.993, 25.092], [-7.742, 11.747, 25.092], [-7.092, 7.195, 25.092], [-12.944, 16.949, 25.092], [-12.294, 12.397, 25.092]]}, "structure_relaxed_by_DFT": {"cell_angstrom": [[3.902, 3.902, 0.0], [-15.607, 15.607, 0.0], [0.0, 0.0, 30.592]], "elements": ["Ba", "Ba", "Ba", "Ba", "Ba", "Ba", "Ba", "Ba", "O", "O", "O", "O", "O", "O", "O", "O", "Ba", "Ba", "Ba", "Ba", "Ba", "Ba", "Ba", "Ba", "O", "O", "O", "O", "O", "O", "O", "O", "Ba", "Ba", "Ba", "Ba", "Ba", "Ba", "Ba", "Ba", "O", "O", "O", "O", "O", "O", "O", "O", "K", "K", "K", "K", "K", "K", "K", "K", "K", "K", "K", "K", "K", "K", "K", "K", "K", "K", "K", "K", "K", "K", "K", "K"], "positions_angstrom": [[-9.756, 13.652, 5.5], [-9.756, 17.553, 5.5], [-5.854, 9.75, 5.5], [-5.854, 13.652, 5.5], [-1.952, 5.848, 5.5], [-1.952, 9.75, 5.5], [-13.657, 17.553, 5.5], [1.949, 5.848, 5.5], [-11.732, 15.59, 5.596], [3.875, 3.886, 5.596], [-7.83, 11.689, 5.596], [-7.83, 15.59, 5.596], [-3.928, 7.787, 5.596], [-3.928, 11.689, 5.596], [-0.027, 3.886, 5.596], [-0.027, 7.787, 5.596], [-11.705, 11.705, 8.231], [-11.705, 15.606, 8.231], [-7.803, 7.803, 8.231], [-7.803, 11.705, 8.231], [-3.902, 3.902, 8.231], [-3.902, 7.803, 8.231], [0.0, 0.0, 8.231], [0.0, 3.902, 8.231], [-9.754, 13.656, 8.231], [-13.656, 13.656, 8.231], [-5.852, 9.754, 8.231], [-9.754, 9.754, 8.231], [-1.951, 5.852, 8.231], [-5.852, 5.852, 8.231], [1.951, 1.951, 8.231], [-1.951, 1.951, 8.231], [-9.727, 13.627, 10.92], [-9.698, 17.501, 10.954], [-5.884, 9.783, 10.92], [-5.854, 13.654, 10.995], [-1.975, 5.878, 10.96], [-2.008, 9.811, 10.954], [1.976, 1.927, 10.959], [1.951, 5.853, 10.956], [-11.662, 15.562, 10.985], [-15.592, 15.596, 10.955], [-7.81, 11.704, 11.042], [-11.698, 11.692, 10.768], [-3.952, 7.854, 10.986], [-7.824, 7.819, 10.768], [-0.002, 3.907, 10.965], [-3.921, 3.924, 10.954], [-4.033, 4.046, 13.98], [0.005, 3.909, 14.018], [-7.815, 11.697, 13.928], [-4.31, 8.223, 13.9], [-15.464, 15.477, 13.978], [-11.29, 15.2, 13.902], [-2.555, 6.521, 17.652], [-1.918, 1.984, 17.682], [-7.757, 11.75, 17.992], [-7.243, 7.298, 17.17], [-12.985, 16.954, 17.653], [-12.21, 12.265, 17.168], [-4.494, 4.591, 21.346], [0.058, 3.941, 21.346], [-9.696, 9.793, 21.346], [-5.144, 9.143, 21.346], [-14.898, 14.995, 21.346], [-10.346, 14.345, 21.346], [-2.543, 6.542, 25.095], [-1.893, 1.99, 25.095], [-7.745, 11.744, 25.095], [-7.095, 7.192, 25.095], [-12.948, 16.946, 25.095], [-12.297, 12.394, 25.095]]}, "notes_on_the_results": {"warnings": ["The first layer's atoms have moved sideways against one another by 1.3 Å in rms, so that layer has turned or rearranged under the rest of the film, and the results are for that structure. In PET-MAD this placing takes 0.11 J/m² to part, against a median of 0.11 for all 16."]}, "run_times": ["search of a film's placings with PET-MAD (72 atoms): 45 s on 16 vCPUs (AMD EPYC).", "r²SCAN+rVV10 relaxation of a slab, 5 runs (24 to 72 atoms): 20 to 155 s each on 16 vCPUs (AMD EPYC, Intel Xeon).", "r²SCAN+rVV10 levels of a slab (72 atoms): 49 s on 16 vCPUs (AMD EPYC)."]}